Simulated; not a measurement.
{"formula": "SnMoO2", "space_group": "P2/c", "property": "magnetic ground state among collinear orders", "method": {"name": "r²SCAN+U (U = 2.7 eV on Mo)", "program": "our DFT code", "known_error": "On oxides and halides with a U in our tests, it told rightly whether a magnet has a net moment or is an antiferromagnet in 158 of 184, missed measured ordered moments by 0.3 μB on average, and gave an order to 10 of 11 that really have none. Its competing phases and elements may have used any of our builds. Put on one zero, their energies agreed within 0.13 meV per atom in nine of ten, but about one magnetic run in fifty ended in another state."}, "notes": ["The moments are spins alone, and a site's is that within a sphere whose radius is about 0.4 of its atom's shortest bond. That holds only a third to three quarters of a 4d or 5d ion's spin.", "The values with spin–orbit coupling rest on a further run, with no atom moved and the spins started along c. All the others leave it out.", "In r²SCAN+U, our DFT code puts Mo₂O₃, of which our lists have no measured sample, 0.2 eV per Mo below a mixture of Mo and MoO₂, with the metal at its fitted energy. VASP, whose U acts on other orbitals, puts it 0.1 eV above. So the energy of a reaction in which trivalent Mo changes its valence is unsure by a few tenths of an eV per Mo, which can bear on the energy above the hull."], "caution": "Some of these results are doubtful; see the notes after them.", "values": {"magnetic_order": "antiferromagnetic", "kind_of_order_is_decided_in_this_method": true, "net_moment_μB_per_formula_unit": 0.0, "site_moments_μB": {"Mo": [1.77, -1.77]}, "with_spin_orbit": {"sizes_of_spin_moments_μB": {"Mo": 1.77}}, "without_it_on_the_same_k_points": {"sizes_of_spin_moments_μB": {"Mo": 1.77}}}, "structure": {"cell": {"a": 6.979, "b": 3.209, "c": 5.638, "beta": 105.93}, "sites": [["Sn", "2e", 0, 0.2384, 0.25], ["Mo", "2f", 0.5, 0.7386, 0.25], ["O", "4g", 0.3418, 0.2381, 0.3656]], "relaxed_in": "r²SCAN+U (U = 2.7 eV on Mo)", "starting_structure": "a calculated one from the Alexandria database"}, "ground_state": {"method": "r²SCAN+U", "program": "our DFT code", "energy_above_hull_meV_per_atom": 75}, "notes_on_the_results": {"notes": ["By their coarse meshes of k-points, the list's energies can be several meV off.", "The runs in the list of orders had another structure, spin state or filling of the orbitals than the ground state, so their energies don't measure the coupling of its spins.", "The crystal's relaxation began in space group C2/m with 4 atoms in the primitive cell, and didn't keep that symmetry.", "Spins are opposed in all of the Mo–Mo pairs at 3.21 Å and in none at 3.28 Å. The spins form (110) layers 1.5 Å apart, two up and two down.", "This is the lowest state found from 20 collinear starts. The list's distances and energies, per Mo, are from rougher runs with fewer k-points, on one structure from earlier in the search, far from the final one. With the two compared states relaxed and with the full k-points, this state lies 53 meV per Mo below parallel spins. The order that is lowest in the list ends 1.0 meV per Mo above this one. The list leaves out further states, from −55 up.", "Parallel spins gain 697 meV per Mo by a distortion that changes the crystal's symmetry, to which an opposed order led, and the comparison allows for that.", "The electrons with a U may settle in several states, and this is the lowest that a search found in this cell.", "A U works against bonds between atoms of Mo or W, and favours moments in their place. In our tests the U stretched the Mo–Mo pairs of four halides 0.6 to 0.7 Å beyond their measured lengths, which r²SCAN alone missed by 0.2 to 0.3. It stretched two other crystals' by 0.2, and left several as they were. In this crystal, atoms of Mo or W have moments, and their polyhedra share edges or faces. Not all such neighbours really bond. But if these do, their moments, their couplings and the gap may be false, and a form with shorter bonds may be more stable. An oxide may also seem much more stable than it is: of 36 with such moments, the U lowered the energy above the hull in 28, and by over 100 meV per atom in 11.", "The crystal comes out as a metal with its U, which suits insulators: a U favours moments, and an order of charges or orbitals that would open a gap can be missed."]}}